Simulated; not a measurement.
{"material": "amorphous Ge₃₈As₂₈Se₃₄", "family": "infrared chalcogenide glasses", "design": {"base": "Se", "second": "As", "second_percent": 28, "third": "Ge", "third_percent": 38, "fourth": null, "fourth_percent": 0}, "nominal_atomic_percent": {"As": 28.0, "Ge": 38.0, "Se": 34.0}, "method": "One cell of this glass, which learned potentials quenched from the melt and DFT then relaxed. One cell's values scatter about the glass's. The melts were cooled under a load, which was chosen to bring six trial glasses near their measured densities. So fast a quench leaves more disorder than a real glass has, and the composition may really crystallise or unmix. VASP then calculated the cells in r²SCAN+rVV10 at one k-point, without spin. A learned potential proposes how the ions follow a strain or a field, and directions in which it slides are pinned. That can leave one cell's modulus a fifth too high. The moduli are Voigt's averages, an upper bound. Neighbours are counted within 0.4 Å of the sum of their covalent radii but not across four-membered rings, and their means are over the atoms. The mean bond length averages each kind of bond's median. The formation energy is from the elements' crystals and molecules, with no correction. The electrons' responses are plain r²SCAN's. The spectrum is of independent electrons on a finer mesh, with the empty bands raised by HSE06's shift. Tauc's line is fitted where α is 100,000 to 400,000 per cm. The index is at 1550 nm, from that spectrum alone. The index leaves out the defects' absorption, below the Tauc gap or under 0.25 eV in r²SCAN. A nearly gapless cell's index can be a fifth from the others'.", "check_against_measurements": {"summary": "Against measurements on chalcogenide films and glasses, this method's mean error, and its root-mean-square error in a change, were: density 3% low and 4% (32 cases, and 1 with no value); Young's modulus 14% low and 20% (32 cases); index 7% high and 11% (18 cases); dielectric constant κ 4% high and 24% (8 cases, and 2 with no value); Tauc gap 22% low and 29% (27 cases). Over amorphous materials of all sorts, they were 1% high and 2% for 50 bond lengths, and 1% high and 13% for 53 coordination numbers. Between like materials the Tauc gap did no better than predicting no change. There were too few cases to judge dielectric constant κ. No formation energy or thermal conductivity was compared.", "properties": {"density": {"bar": "met", "least_change_taken_as_resolved": "10%"}, "Young's modulus": {"bar": "missed, with an error in a change of 20%, against a bar of 13% and 44% for predicting no change", "least_change_taken_as_resolved": "22%"}, "refractive index": {"bar": "missed, with an error in a change of 11%, against a bar of 3.5% and 22% for predicting no change", "least_change_taken_as_resolved": "13%"}, "mean bond length": {"bar": "missed, with an error in a change of 2.7% among films, against a bar of 2% and 22% for predicting no change", "least_change_taken_as_resolved": "4%"}, "mean coordination number": {"bar": "missed, with an error in a change of 13% (15% among films), against a bar of 10% and 69% for predicting no change", "least_change_taken_as_resolved": "17%"}}, "failed": {"Tauc gap, between like materials": "an error in a change of 29%, against a bar of 9% and 24% for predicting no change"}}, "atoms_in_the_cell": {"As": 28, "Ge": 38, "Se": 34}, "density_g_per_cm3": 4.674, "youngs_modulus_gpa": 27.869, "mean_coordination": 3.02, "mean_bond_length_angstrom": 2.453, "formation_energy_ev_per_atom": -0.025, "bulk_modulus_gpa": 21.064, "shear_modulus_gpa": 10.891, "failures": [], "structure_from_the_learned_potential": {"cubic_cell_side_angstrom": 13.87, "positions_angstrom": {"As": [[8.916, 9.559, 3.113], [10.775, 6.027, 8.228], [12.958, 9.248, 2.72], [6.089, 7.879, 0.917], [13.792, 10.264, 9.792], [5.416, 7.627, 12.374], [9.927, 12.699, 7.313], [7.485, 4.617, 6.512], [7.956, 9.652, 11.194], [5.259, 1.926, 0.737], [2.092, 8.982, 9.908], [9.43, 6.09, 6.208], [8.187, 11.019, 7.411], [9.754, 11.846, 3.124], [12.356, 5.092, 10.805], [12.435, 7.787, 7.577], [4.957, 10.092, 1.104], [4.939, 0.785, 10.604], [10.16, 9.27, 10.061], [8.81, 8.562, 6.948], [3.382, 6.379, 13.022], [4.885, 10.042, 12.519], [9.218, 6.968, 9.871], [4.048, 3.838, 1.615], [9.961, 5.057, 11.255], [11.63, 4.284, 0.937], [0.533, 10.297, 4.444], [6.341, 11.178, 5.808]], "Ge": [[13.248, 12.481, 4.636], [11.003, 9.224, 6.126], [4.963, 9.921, 7.415], [2.709, 9.321, 1.7], [9.871, 5.638, 13.606], [8.137, 2.502, 8.015], [0.719, 3.992, 4.157], [1.066, 12.153, 11.044], [5.47, 6.425, 6.506], [12.414, 3.638, 8.53], [8.578, 0.665, 6.397], [5.872, 2.561, 9.166], [7.494, 2.866, 0.313], [10.979, 11.663, 5.342], [7.048, 0.379, 11.722], [4.185, 2.226, 12.4], [8.204, 9.144, 0.764], [12.059, 11.15, 13.226], [0.97, 0.345, 5.62], [13.693, 6.656, 2.898], [3.883, 4.533, 11.456], [1.783, 6.915, 11.209], [8.339, 11.163, 13.108], [13.667, 3.247, 11.976], [1.999, 7.719, 5.646], [7.23, 11.374, 9.618], [2.776, 2.819, 3.459], [12.225, 9.312, 11.49], [1.736, 3.311, 0.262], [13.288, 7.028, 11.967], [7.413, 9.131, 5.005], [1.764, 0.638, 10.017], [8.338, 2.113, 3.799], [11.802, 11.251, 1.821], [11.247, 4.79, 4.965], [4.329, 0.221, 6.687], [2.511, 10.295, 11.941], [10.982, 8.401, 3.854]], "Se": [[10.733, 6.231, 3.01], [7.299, 4.235, 4.125], [10.191, 12.587, 12.92], [1.947, 13.36, 7.622], [13.867, 2.463, 5.943], [8.377, 2.283, 12.071], [4.421, 2.616, 7.285], [13.647, 12.849, 12.922], [3.079, 0.516, 4.36], [13.295, 1.595, 10.129], [5.906, 4.739, 10.167], [11.83, 2.408, 13.348], [13.158, 6.214, 5.879], [4.879, 11.485, 9.253], [9.177, 1.829, 1.637], [5.715, 7.9, 8.405], [7.668, 5.23, 0.555], [5.888, 7.48, 4.363], [10.169, 8.042, 13.859], [2.469, 7.313, 2.991], [8.382, 13.392, 9.975], [6.973, 0.323, 4.621], [12.888, 13.274, 2.435], [1.201, 9.206, 13.701], [0.601, 2.302, 2.243], [2.141, 11.232, 2.966], [6.664, 12.808, 13.591], [10.278, 1.7, 5.081], [2.019, 4.842, 9.972], [2.283, 1.073, 13.166], [2.886, 9.907, 6.416], [13.389, 5.929, 0.36], [10.299, 2.286, 9.02], [3.266, 5.713, 6.339]]}}, "structure_relaxed_by_dft": {"cubic_cell_side_angstrom": 13.89, "positions_angstrom": {"As": [[8.902, 9.701, 3.074], [10.501, 5.854, 8.178], [12.925, 9.348, 2.646], [6.118, 7.923, 0.79], [13.847, 10.216, 9.762], [5.472, 7.752, 12.243], [9.963, 12.735, 7.396], [7.148, 4.607, 6.332], [8.018, 9.567, 11.161], [5.303, 1.987, 0.772], [2.104, 8.915, 9.89], [9.14, 6.102, 6.163], [8.166, 11.092, 7.356], [9.742, 11.981, 3.098], [12.467, 5.204, 10.585], [12.204, 7.613, 7.63], [4.944, 10.111, 1.117], [4.977, 0.765, 10.694], [10.241, 9.156, 10.049], [8.717, 8.618, 6.884], [3.473, 6.424, 12.986], [4.89, 10.162, 12.549], [9.146, 6.901, 9.956], [4.133, 3.89, 1.714], [10.085, 4.995, 11.199], [11.659, 4.306, 0.99], [0.448, 10.409, 4.391], [6.277, 11.277, 5.79]], "Ge": [[13.215, 12.629, 4.62], [10.967, 9.244, 6.106], [4.922, 9.888, 7.326], [2.692, 9.312, 1.717], [9.974, 5.644, 13.561], [8.501, 2.834, 8.256], [0.793, 4.063, 4.178], [1.139, 12.113, 11.04], [5.413, 6.478, 6.193], [12.341, 3.023, 8.734], [8.68, 0.85, 6.684], [6.11, 2.464, 9.221], [7.539, 2.899, 0.351], [10.961, 11.731, 5.368], [7.049, 0.316, 11.845], [4.228, 2.259, 12.435], [8.277, 9.18, 0.704], [12.113, 11.151, 13.187], [0.985, 0.425, 5.665], [13.674, 6.666, 3.013], [3.971, 4.542, 11.443], [1.757, 6.889, 11.235], [8.475, 11.163, 13.03], [13.746, 3.34, 11.992], [1.811, 7.744, 5.685], [7.176, 11.27, 9.593], [2.794, 2.829, 3.467], [12.308, 9.252, 11.512], [1.791, 3.43, 0.293], [13.312, 6.957, 12.075], [7.343, 9.23, 4.935], [1.885, 0.611, 10.015], [8.424, 2.186, 3.91], [11.764, 11.351, 1.767], [10.956, 4.811, 4.896], [4.355, 0.288, 6.787], [2.53, 10.238, 11.937], [10.949, 8.503, 3.801]], "Se": [[10.625, 6.362, 2.958], [7.29, 4.29, 3.923], [10.318, 12.557, 12.542], [1.879, 13.31, 7.637], [0.203, 2.618, 6.112], [8.431, 2.208, 12.167], [4.354, 2.608, 7.518], [13.808, 12.776, 12.983], [3.125, 0.566, 4.437], [13.394, 1.388, 10.361], [5.998, 4.692, 10.212], [11.897, 2.479, 13.378], [12.968, 6.01, 6.0], [4.817, 11.293, 9.279], [9.218, 1.863, 1.72], [5.721, 7.831, 8.182], [7.74, 5.274, 0.466], [5.768, 7.68, 4.115], [10.222, 8.057, 13.822], [2.376, 7.325, 3.024], [8.193, 13.344, 9.955], [7.082, 0.449, 4.843], [12.826, 13.386, 2.397], [1.227, 9.179, 13.713], [0.635, 2.318, 2.284], [2.052, 11.295, 2.858], [6.852, 12.772, 13.739], [10.384, 1.803, 5.223], [2.074, 4.812, 9.986], [2.283, 1.162, 13.211], [2.858, 9.913, 6.289], [13.532, 5.871, 0.474], [10.386, 1.754, 9.435], [3.181, 5.769, 6.256]]}}, "run_times": ["melt and quench on a learned NEP in LAMMPS, and an anneal on PET-MAD-S 1.6, 6 runs (100 atoms): 758 to 913 s each on 4 vCPUs (Intel Xeon).", "r²SCAN+rVV10 relaxation in VASP, 6 runs (100 atoms): 451 to 1,382 s each on 16 vCPUs (AMD EPYC, Intel Xeon).", "r²SCAN response to a field in VASP, 3 runs (100 atoms): 1,201 to 4,491 s each on 16 vCPUs (AMD EPYC, Intel Xeon).", "r²SCAN+rVV10 elastic constants in VASP, 6 runs (100 atoms): 593 to 1,053 s each on 16 vCPUs (AMD EPYC, Intel Xeon).", "HSE06 levels in VASP, 4 runs (100 atoms): 106 to 168 s each on 16 vCPUs (Intel Xeon).", "r²SCAN optical spectrum in VASP, 4 runs (100 atoms): 316 to 831 s each on 16 vCPUs (Intel Xeon).", "r²SCAN+rVV10 force constants in VASP, 2 runs (100 atoms): 390 to 430 s each on 16 vCPUs (Intel Xeon).", "r²SCAN response to a field in VASP, with no result: 100 s on 16 vCPUs (AMD EPYC)."]}